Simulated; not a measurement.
{"formula": "Sr2Pt7Al12", "space_group": "P-6", "property": "Bader charges", "method": {"name": "r²SCAN, with Bader's analysis of the density", "program": "our DFT code", "known_error": "In our tests on over 100 crystals, our DFT code's and VASP's mean charges of an element differed by 0.01 e in the median, and by about 0.3 e at most, in perchlorates, where our DFT code's match a calculation with all the electrons."}, "notes": ["Sites are numbered by element in the order of the structure's list, and are given only where an element's atoms differ by 0.05 e or more.", "A Bader charge is not an oxidation state: in a salt it's usually smaller, and in an alloy it also counts how the atoms share the space.", "Our own script averages the atoms' charges, and gives any maximum of the density on a bond between two like atoms of a non-metal or metalloid to those atoms.", "Electrons between the atoms, as in an electride, count as an atom's unless the density has a maximum there.", "The values leave out spin–orbit coupling."], "structure": {"cell": {"a": 10.008, "c": 4.183}, "sites": [["Sr", "1a", 0, 0, 0], ["Sr", "1d", "1/3", "2/3", 0.5], ["Pt", "1e", "2/3", "1/3", 0], ["Pt", "3j", 0.0247, 0.447, 0], ["Pt", "3k", 0.2519, 0.2405, 0.5], ["Al", "3j", 0.1415, 0.7536, 0], ["Al", "3j", 0.3792, 0.2053, 0], ["Al", "3k", 0.0194, 0.2802, 0.5], ["Al", "3k", 0.5414, 0.4178, 0.5]], "relaxed_in": "r²SCAN", "starting_structure": "a calculated one from the Alexandria database"}, "values": {"mean_charges_e": {"Sr": 1.37, "Pt": -3.55, "Al": 1.84}, "charges_of_unlike_sites_e": {"Pt1": -3.22, "Pt2": -3.29, "Pt3": -3.92, "Al1": 1.73, "Al2": 1.98, "Al3": 1.82, "Al4": 1.85}, "mean_basin_volumes_Å3": {"Sr": 17.5, "Pt": 34.3, "Al": 7.3}}, "ground_state": {"method": "r²SCAN", "program": "our DFT code", "energy_above_hull_meV_per_atom": 14, "magnetic_order": "none"}, "run_times": {"this_property": ["Our DFT code, r²SCAN single point with Bader charges (21 atoms, 300 k-points): 32 s on 16 vCPUs (AMD EPYC)."]}}